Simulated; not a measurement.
{"material": "amorphous Si₀.₈Ga₀.₂O₁.₉ on GaN", "family": "amorphous insulators on GaN and silicon carbide", "design": {"channel": "GaN", "host": "Si", "guest": "Ga", "share": 0.2, "nitrogen": 0}, "what": "one cell of amorphous Si₀.₈Ga₀.₂O₁.₉", "formula": "Ga8O76Si32", "method": "Quenched from the melt with the learned potential PET-MAD, which also gave the vibrations, and relaxed with its cell in r²SCAN (our DFT code). The gap with vibrations is from one snapshot, so its difference from the gap at rest is noisy. A gap is at Γ. It passes over one filled level for every 20 anions, and up to as many empty ones that are spread over fewer than ten atoms. The optical permittivity is from r²SCAN in VASP.", "check_against_measurements": {"summary": "Barriers for holes were compared with 18 photoemission values from three groups, mostly of simple oxides on GaN. A change of insulator within one group's values was 0.63 eV off, against 1.03 eV for predicting no change, but among the metal oxides alone it was hardly better than predicting no change. Barriers for electrons failed the same check (1.6 eV off, no better than no change), and oxynitrides, the interface's own dipole and the other properties are unchecked.", "properties": {"barrier for holes": {"bar": "missed, with an error in a change of 0.63 eV, where 0.5 was allowed and predicting no change gives 1.03", "least_change_taken_as_resolved": "0.65 eV"}}, "failed": {"barrier for electrons": "an error in a change of 1.63 eV, against a bar of 0.50 and 1.60 for predicting no change"}}, "known_limit": "Against 12 measured cases on GaN and SiC, ten of this method's conduction edges were within about 0.8 eV, as often high as low. MgO's was about 3 eV too low, and that of an oxide of Al and Ti 1.5 eV too high. So a change in the barrier for electrons between insulators was no better than predicting none.", "caveats": ["By our own rule, a cell is partly crystallised if its cations' strongest Bragg peak is over half a perfect crystal's. Glassy ones have 0.15 to 0.4 of it, and some lie between.", "The hybrid's gaps of these glasses can miss those of real films by about 2 eV either way. Silica's is 9.9 eV against a measured 8.9 (Afanas'ev and Stesmans, 2000), and MgO's barriers on GaN are 2.3 eV for holes and 0.1 for electrons, against a measured 1.2 and 2.8 (Supardan and colleagues, 2019)."], "quench_ps": 13.8, "partly_crystallised": false, "density_g_cm3": 2.515, "optical_permittivity_zz": 2.216, "gap_ev": {"r2scan": 3.903, "hse06": 5.142, "dielectric_dependent_pbe0": 8.076, "dielectric_dependent_pbe0_with_vibrations": 7.857}, "cations": {"Ga": {"anions_around": 4.125, "median_bond_angstrom": 1.835}, "Si": {"anions_around": 4.0, "median_bond_angstrom": 1.619}}, "largest_force_left_ev_angstrom": 0.045, "structure_from_learned_potential": {"lattice_angstrom": [[12.048, 0.0, 0.0], [0.0, 12.048, 0.0], [0.0, 0.0, 12.048]], "sites_fractional": [["O", 0.4972, 0.5125, 0.0991], ["O", 0.173, 0.5771, 0.6371], ["O", 0.0523, 0.4153, 0.5785], ["O", 0.43, 0.601, 0.2923], ["Si", 0.4427, 0.595, 0.4253], ["O", 0.4632, 0.1169, 0.6656], ["O", 0.2406, 0.886, 0.7866], ["Si", 0.9235, 0.1205, 0.4203], ["Si", 0.9643, 0.2211, 0.9779], ["Si", 0.7167, 0.5772, 0.2136], ["O", 0.8532, 0.9383, 0.9355], ["Ga", 0.6498, 0.6519, 0.5742], ["Si", 0.2113, 0.9076, 0.1031], ["O", 0.2514, 0.9805, 0.9947], ["Si", 0.5746, 0.2369, 0.9537], ["O", 0.0188, 0.5672, 0.2271], ["Si", 0.9605, 0.3642, 0.4974], ["Si", 0.7754, 0.6002, 0.966], ["Si", 0.2008, 0.9854, 0.8716], ["Si", 0.9394, 0.567, 0.3338], ["O", 0.9401, 0.44, 0.389], ["O", 0.7851, 0.6962, 0.5257], ["O", 0.8778, 0.205, 0.0814], ["O", 0.6333, 0.3237, 0.4488], ["Si", 0.9149, 0.6955, 0.541], ["Si", 0.0549, 0.5228, 0.6629], ["O", 0.5373, 0.6745, 0.4737], ["O", 0.6586, 0.9218, 0.3204], ["O", 0.4837, 0.2944, 0.22], ["O", 0.2868, 0.2786, 0.1075], ["O", 0.0687, 0.9682, 0.8856], ["Ga", 0.3015, 0.1255, 0.6815], ["O", 0.8538, 0.3337, 0.5685], ["O", 0.511, 0.3267, 0.6268], ["O", 0.7229, 0.8614, 0.1], ["O", 0.1692, 0.7886, 0.0709], ["Si", 0.3825, 0.6403, 0.8249], ["Si", 0.4016, 0.218, 0.1379], ["O", 0.3205, 0.6208, 0.4773], ["O", 0.9439, 0.0359, 0.5214], ["O", 0.5366, 0.9671, 0.1481], ["O", 0.4669, 0.1958, 0.0222], ["O", 0.9789, 0.6545, 0.4279], ["O", 0.3784, 0.1054, 0.2044], ["O", 0.1665, 0.0489, 0.3894], ["Si", 0.6653, 0.9459, 0.1854], ["O", 0.1391, 0.1903, 0.2373], ["O", 0.6826, 0.1673, 0.991], ["O", 0.2181, 0.5608, 0.1251], ["O", 0.2726, 0.6598, 0.8953], ["O", 0.2427, 0.2162, 0.5818], ["O", 0.1195, 0.9771, 0.1763], ["Si", 0.154, 0.2661, 0.1275], ["Si", 0.7618, 0.845, 0.9708], ["O", 0.5971, 0.3661, 0.991], ["O", 0.6737, 0.177, 0.6447], ["Si", 0.5625, 0.9837, 0.395], ["O", 0.1194, 0.9677, 0.6227], ["O", 0.321, 0.8996, 0.1795], ["O", 0.0962, 0.3818, 0.1534], ["O", 0.7404, 0.0571, 0.1739], ["Ga", 0.7424, 0.2444, 0.5302], ["Si", 0.0951, 0.5152, 0.1286], ["O", 0.8557, 0.5269, 0.8883], ["Ga", 0.2701, 0.6774, 0.0453], ["O", 0.8007, 0.1659, 0.4141], ["O", 0.969, 0.0725, 0.3048], ["O", 0.4126, 0.7074, 0.0974], ["O", 0.2281, 0.7806, 0.5867], ["O", 0.9336, 0.1326, 0.882], ["O", 0.5138, 0.9136, 0.7401], ["O", 0.0901, 0.204, 0.0256], ["O", 0.4655, 0.4636, 0.4579], ["O", 0.6342, 0.734, 0.6991], ["Si", 0.7515, 0.1715, 0.108], ["Si", 0.2735, 0.6529, 0.5971], ["Si", 0.4765, 0.9788, 0.6339], ["Si", 0.42, 0.9773, 0.2157], ["O", 0.2412, 0.1008, 0.8127], ["O", 0.3678, 0.6504, 0.6905], ["Ga", 0.1544, 0.1628, 0.4812], ["Si", 0.9421, 0.0007, 0.8581], ["O", 0.6161, 0.668, 0.1969], ["Ga", 0.587, 0.3933, 0.1479], ["O", 0.5525, 0.9559, 0.5278], ["Si", 0.9763, 0.4722, 0.9034], ["O", 0.8156, 0.6067, 0.2981], ["O", 0.4434, 0.9478, 0.3447], ["O", 0.6529, 0.5979, 0.9159], ["Ga", 0.539, 0.5102, 0.9468], ["Si", 0.5575, 0.2194, 0.6905], ["O", 0.5522, 0.2326, 0.8228], ["Si", 0.4859, 0.6301, 0.1742], ["O", 0.4739, 0.7359, 0.8552], ["O", 0.9227, 0.9732, 0.7271], ["O", 0.6444, 0.4983, 0.5887], ["O", 0.6576, 0.8529, 0.8873], ["O", 0.047, 0.4833, 0.79], ["O", 0.9552, 0.3416, 0.9253], ["O", 0.7721, 0.5507, 0.0924], ["Si", 0.5745, 0.7998, 0.7949], ["O", 0.822, 0.7262, 0.9656], ["O", 0.6903, 0.2621, 0.1898], ["O", 0.0356, 0.5301, 0.008], ["Si", 0.9837, 0.9438, 0.6116], ["Si", 0.1009, 0.0665, 0.2715], ["Ga", 0.6043, 0.2429, 0.3182], ["O", 0.573, 0.1159, 0.3851], ["O", 0.3366, 0.9737, 0.6145], ["O", 0.0126, 0.2318, 0.456], ["Si", 0.5626, 0.4124, 0.5325], ["O", 0.956, 0.6096, 0.6377], ["O", 0.4324, 0.5165, 0.8477], ["O", 0.6581, 0.4645, 0.2578], ["O", 0.963, 0.8198, 0.5716], ["Si", 0.228, 0.8924, 0.654]]}, "structure_after_r2scan": {"lattice_angstrom": [[12.167, -0.177, 0.244], [-0.177, 12.214, -0.078], [0.244, -0.078, 11.881]], "sites_fractional": [["O", 0.5102, 0.5205, 0.0882], ["O", 0.1981, 0.5519, 0.6214], ["O", 0.0436, 0.4189, 0.5691], ["O", 0.4455, 0.5868, 0.2898], ["Si", 0.4608, 0.5905, 0.4236], ["O", 0.4513, 0.1118, 0.6702], ["O", 0.2277, 0.8781, 0.7989], ["Si", 0.9206, 0.1195, 0.4266], ["Si", 0.9582, 0.2351, 0.9673], ["Si", 0.7231, 0.5815, 0.2102], ["O", 0.8427, 0.9548, 0.9391], ["Ga", 0.6586, 0.6405, 0.5779], ["Si", 0.2067, 0.8992, 0.1117], ["O", 0.2384, 0.9774, 0.0034], ["Si", 0.5718, 0.2376, 0.9533], ["O", 0.0179, 0.5668, 0.2181], ["Si", 0.9528, 0.3665, 0.4898], ["Si", 0.7908, 0.6119, 0.9594], ["Si", 0.1903, 0.9816, 0.8807], ["Si", 0.9391, 0.5673, 0.3292], ["O", 0.9352, 0.442, 0.382], ["O", 0.8037, 0.6634, 0.548], ["O", 0.8703, 0.215, 0.0738], ["O", 0.6291, 0.3271, 0.4484], ["Si", 0.93, 0.6921, 0.5433], ["Si", 0.0717, 0.5215, 0.6539], ["O", 0.5671, 0.6586, 0.4609], ["O", 0.6456, 0.9316, 0.3176], ["O", 0.4741, 0.3054, 0.2225], ["O", 0.2815, 0.2768, 0.1062], ["O", 0.0579, 0.9716, 0.8946], ["Ga", 0.2901, 0.1159, 0.6821], ["O", 0.8429, 0.3372, 0.5607], ["O", 0.4968, 0.3187, 0.6269], ["O", 0.7025, 0.8701, 0.0945], ["O", 0.1795, 0.7772, 0.0774], ["Si", 0.3959, 0.6328, 0.8282], ["Si", 0.3933, 0.2237, 0.1431], ["O", 0.3469, 0.6385, 0.4772], ["O", 0.9757, 0.0504, 0.5303], ["O", 0.5268, 0.9839, 0.1507], ["O", 0.466, 0.1982, 0.0295], ["O", 0.9851, 0.654, 0.4218], ["O", 0.3695, 0.115, 0.2149], ["O", 0.1622, 0.0538, 0.3814], ["Si", 0.6529, 0.9579, 0.1822], ["O", 0.1215, 0.1724, 0.2125], ["O", 0.6783, 0.1702, 0.9844], ["O", 0.227, 0.5559, 0.1364], ["O", 0.2884, 0.6445, 0.9067], ["O", 0.2215, 0.1982, 0.5891], ["O", 0.1064, 0.9551, 0.1852], ["Si", 0.1477, 0.2663, 0.1224], ["Si", 0.7537, 0.8558, 0.9669], ["O", 0.5997, 0.366, 0.9865], ["O", 0.6601, 0.1781, 0.6431], ["Si", 0.553, 0.9939, 0.3966], ["O", 0.1225, 0.9522, 0.6274], ["O", 0.3148, 0.9076, 0.1858], ["O", 0.102, 0.379, 0.172], ["O", 0.7344, 0.0646, 0.1677], ["Ga", 0.7324, 0.2448, 0.5272], ["Si", 0.1054, 0.507, 0.1327], ["O", 0.8908, 0.5572, 0.8892], ["Ga", 0.283, 0.6725, 0.0575], ["O", 0.7946, 0.1419, 0.4348], ["O", 0.9606, 0.0626, 0.3109], ["O", 0.4213, 0.7113, 0.1098], ["O", 0.2248, 0.7649, 0.6017], ["O", 0.9364, 0.1409, 0.8728], ["O", 0.5063, 0.9112, 0.7437], ["O", 0.0839, 0.231, 0.009], ["O", 0.4638, 0.4619, 0.4653], ["O", 0.6306, 0.7437, 0.6851], ["Si", 0.7441, 0.178, 0.1021], ["Si", 0.2876, 0.648, 0.5989], ["Si", 0.469, 0.9763, 0.6395], ["Si", 0.4098, 0.9893, 0.2226], ["O", 0.2369, 0.0925, 0.8197], ["O", 0.3758, 0.651, 0.6949], ["Ga", 0.1283, 0.1451, 0.4938], ["Si", 0.9385, 0.0089, 0.8597], ["O", 0.6264, 0.6707, 0.1947], ["Ga", 0.5837, 0.3988, 0.1444], ["O", 0.5465, 0.9614, 0.5295], ["Si", 0.9903, 0.4754, 0.8989], ["O", 0.8181, 0.6079, 0.298], ["O", 0.4327, 0.9599, 0.3518], ["O", 0.6784, 0.5865, 0.8977], ["Ga", 0.5579, 0.5086, 0.9341], ["Si", 0.5441, 0.2163, 0.6909], ["O", 0.5407, 0.2312, 0.8246], ["Si", 0.4981, 0.6316, 0.1722], ["O", 0.4861, 0.7292, 0.8602], ["O", 0.9235, 0.9716, 0.7286], ["O", 0.6333, 0.4917, 0.6044], ["O", 0.6595, 0.8601, 0.8763], ["O", 0.0621, 0.4804, 0.7818], ["O", 0.9386, 0.3517, 0.9128], ["O", 0.7829, 0.5626, 0.0863], ["Si", 0.5748, 0.8038, 0.7893], ["O", 0.817, 0.7425, 0.962], ["O", 0.6785, 0.2648, 0.186], ["O", 0.0619, 0.5078, 0.005], ["Si", 0.9889, 0.9418, 0.6127], ["Si", 0.0908, 0.057, 0.2688], ["Ga", 0.5881, 0.2509, 0.3168], ["O", 0.5669, 0.1246, 0.3869], ["O", 0.3324, 0.9613, 0.622], ["O", 0.0022, 0.2359, 0.4494], ["Si", 0.5553, 0.4091, 0.5394], ["O", 0.9959, 0.6263, 0.6374], ["O", 0.4506, 0.5136, 0.8396], ["O", 0.6618, 0.4681, 0.2498], ["O", 0.9554, 0.8257, 0.5606], ["Si", 0.2249, 0.8791, 0.6642]]}, "run_times": ["r²SCAN and HSE06 on the channel's crystal in our DFT code (4 atoms): 11 s on 16 vCPUs (Intel Xeon).", "melt, quench and vibrations of the glass with PET-MAD, 6 runs (116 atoms): 928 to 2,333 s each on 4 vCPUs (AMD EPYC, Intel Xeon).", "r²SCAN relaxation of the glass in our DFT code, 6 runs (116 atoms): 116 to 770 s each on 16 vCPUs (AMD EPYC, Intel Xeon).", "levels of the glass in our DFT code, once with HSE06 and twice with dielectric-dependent PBE0, 6 runs (116 atoms): 387 to 1,150 s each on 16 vCPUs (AMD EPYC, Intel Xeon).", "melt and quench of the insulator on the channel with PET-MAD, 10 runs (293 atoms): 918 to 1,964 s each on 16 vCPUs (AMD EPYC, Intel Xeon).", "r²SCAN relaxation of the stack in our DFT code, 10 runs (383 atoms): 296 to 545 s each on 16 vCPUs (AMD EPYC, Intel Xeon)."]}